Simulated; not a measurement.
{"formula": "Ti2MoMn", "space_group": "P4/mmm", "property": "optical response and colour of a metal", "method": {"name": "r²SCAN", "program": "dft", "known_error": "In our tests on 21 metals, its reflectance near 633 nm missed the measured one by 4 percentage points in the median, but by 19 to 28 in copper, TiN and AuAl₂, and in an earlier test by 38 in VN."}, "notes": ["The spectrum is that of independent particles, without local fields or spin–orbit coupling. The free electrons' damping isn't calculated, but taken as 0.1 eV. The transitions between bands are smeared by 0.1 eV, and their lifetimes, which would smooth peaks and dips, are left out.", "A reflectance is a flat surface's at normal incidence, and the colour is that of its mirror reflection in daylight. They and ε are means over polarisations. The film is free-standing and has that mean ε, and the sunlight is AM1.5G. The sphere is far smaller than the wavelength, and a value for a range is a mean over photon energy. The dip is the lowest clear local minimum from 390 to 750 nm, and its place is only rough.", "These are the figures of the magnetic order that is given, and can change much with that order. The plasma energy and colour can be far off if the moments are false.", "The lowest plasmon is taken as the first energy at which ε₁ rises through zero with an ε₂ under 2, or under 5 if that zero is sharp. The strongest peak of energy loss can lie far higher. Over 8 eV ε₁ often grazes zero, so the plasmon can be many eV wide, and another zero could have counted. Its energy hasn't been tested against measurement.", "The remaining notes are on the crystal's structure and ground state.", "r²SCAN can give a metal moments that are too large, or that the real one lacks, and can choose the wrong order."], "structure": {"cell": {"a": 3.185, "c": 6.178}, "sites": [["Ti", "2g", 0, 0, 0.2414], ["Mo", "1c", 0.5, 0.5, 0], ["Mn", "1d", 0.5, 0.5, 0.5]], "relaxed_in": "r²SCAN", "starting_structure": "a calculated one from the Alexandria database"}, "values": {"unscreened_plasma_energy_of_free_electrons_eV": 3.74, "least_unscreened_plasma_energy_over_polarisations_eV": 1.89, "polarisation_of_plasmon_and_onset": "across c", "lowest_plasmon_eV": 13.96, "interband_onset_eV": null, "reflectance_percent": {"450 nm": 51, "550 nm": 57, "633 nm": 60, "650 nm": 61}, "permittivity_at_633_nm": {"ε1": -3.4, "ε2": 25}, "dip_in_reflectance": {"wavelength_nm": 470, "reflectance_percent": 50}, "interband_ε2": {"0.5 eV": 80, "0.75 eV": 60, "1 eV": 45, "1.25 eV": 37, "1.5 eV": 33, "2 eV": 24, "3 eV": 19, "5 eV": 12}, "plasmonic_quality_−ε1/ε2_at_633_nm": 0.13, "colour_CIELAB": {"L*": 80, "a*": 1, "b*": 6, "C*": 6}, "sunlight_absorbed_by_an_opaque_piece_percent": 39, "daylight_through_a_10_nm_film_percent": 20, "width_of_hyperbolic_range_eV": 0.0, "absorption_of_a_small_sphere_in_water_um2_per_um3": {"400 to 700 nm": 13, "700 to 1350 nm": 4.2}, "mean_interband_ε2_from_800_to_2500_nm": 48}, "ground_state": {"method": "r²SCAN", "program": "dft", "energy_above_hull_meV_per_atom": 28, "magnetic_order": "antiferromagnetic"}, "notes_on_the_results": {"notes": ["The free electrons' plasma energy is 3.74 eV (4.4 across c and 1.9 along c). The plasmon is given for light polarised across c, where the crystal conducts best. That polarisation's ε₁ first rises through zero at 2.61 eV, but with an ε₂ of 18 that is too damped to count as a plasmon. The lowest zero that is sharp, or has little loss, is the plasmon at 13.96 eV.", "For light polarised across c, the ε₂ of the transitions between bands is already over 1 at 0.3 eV, the lowest energy that is looked at, so no onset is given. A clear window, in which it stays under 1 just above the plasmon, is looked for only where the plasmon lies under 5 eV.", "At 633 nm, depending on the polarisation, it reflects 58% across c and 64% along c, a contrast of 6 points.", "The absorption of a small sphere of it in water has no strong, clear peak between 0.5 and 5 eV, but rises to 39 μm² per μm³ by 5 eV. The sphere's plasmon needs ε₁ near −3.5 and a small ε₂.", "From 0.3 eV, the lowest energy that is looked at, to 0.96 eV, ε₁ is negative for one polarisation and positive for another, and that is the widest of several such stretches. But to count as hyperbolic it has to be larger in size than ε₂ in both, and no such range is 0.05 eV wide. Within that stretch it comes nearest at 0.76 eV, where ε is −35 + 61i across c and 27 + 65i along c.", "The remaining notes are on the crystal's structure and ground state.", "Another structure of this formula, one built by analogy with a form of Ti₂MoNi, in space group Fm-3m, lies 23 meV per atom below the crystal."]}, "run_times": {"this_property": ["r²SCAN single point with independent-particle optics (8 atoms, 676 k-points, 338-point k-mesh for the optics, 134 bands, k·p interpolation between the k-points, spin-polarised): 2.2 min on 4 vCPUs (AMD EPYC)."]}}